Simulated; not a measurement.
{"formula": "Tl2PbCu(NO2)6", "space_group": "Fmmm", "property": "Bader charges", "method": {"name": "r²SCAN+U (U = 3 eV on Cu), with Bader's analysis of the density", "program": "our DFT code", "known_error": "In our tests on over 100 crystals, our DFT code's and VASP's mean charges of an element differed by 0.01 e in the median, and by about 0.3 e at most, in perchlorates, where our DFT code's match a calculation with all the electrons."}, "notes": ["A Bader charge is not an oxidation state: in a salt it's usually smaller, and in an alloy it also counts how the atoms share the space.", "Our own script averages the atoms' charges, and gives any maximum of the density on a bond between two like atoms of a non-metal or metalloid to those atoms.", "The values leave out spin–orbit coupling.", "The remaining notes are on the crystal's structure and ground state.", "In our tests on ten oxides and oxychlorides of divalent Cu, the gap in r²SCAN with a U missed measured ones by 0.4 eV on average, and was from 1.0 too narrow to 0.4 too wide.", "r²SCAN+U can choose the wrong magnetic order, or give one to a crystal that really has none.", "Where Cu is beyond divalent, the gap and the moments can be false: r²SCAN with a U gave both to LaCuO₃, whose films are paramagnetic metals (Wang et al., arXiv:2504.07369, 2025).", "With a U, an order of the d orbitals can distort a crystal far more than it really does."], "caution": "The crystal's structure or ground state is in some doubt; see the notes after the results.", "values": {"mean_charges_e": {"Tl": 0.91, "Pb": 1.45, "Cu": 1.07, "N": 0.48, "O": -0.6}, "mean_basin_volumes_Å3": {"Tl": 28.9, "Pb": 20.2, "Cu": 9.9, "N": 8.2, "O": 14.2}}, "structure": {"cell": {"a": 10.523, "b": 10.56, "c": 11.066}, "sites": [["Tl", "8f", 0.25, 0.25, 0.25], ["Pb", "4a", 0, 0, 0], ["Cu", "4b", 0, 0, 0.5], ["N", "8g", 0.3056, 0, 0], ["N", "8h", 0, 0.3052, 0], ["N", "8i", 0, 0, 0.2897], ["O", "16m", 0, 0.1007, 0.2302], ["O", "16n", 0.2452, 0, 0.0963], ["O", "16o", 0.1013, 0.245, 0]], "relaxed_in": "r²SCAN+U (U = 3 eV on Cu)", "starting_structure": "a measured one from the Crystallography Open Database"}, "ground_state": {"method": "r²SCAN+U", "program": "our DFT code", "energy_above_hull_meV_per_atom": 128, "magnetic_order": "antiferromagnetic"}, "notes_on_the_results": {"notes": ["The remaining notes are on the crystal's structure and ground state.", "The crystal's relaxation began in space group Fm-3 with 22 atoms in the primitive cell, and didn't keep that symmetry.", "The ground state's band edges weren't searched for again with spin–orbit coupling, so its gap with that may be too wide."]}, "run_times": {"this_property": ["Our DFT code, r²SCAN+U single point with Bader charges (44 atoms, 64 k-points, spin-polarised): 1.7 min on 16 vCPUs (AMD EPYC)."]}}